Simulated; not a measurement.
{"formula": "Fe14CoGe", "space_group": "Cmmm", "property": "magnetic ground state among collinear orders", "method": {"name": "r²SCAN", "program": "dft", "known_error": "On metals of V to Ni other than oxides and halides in our tests, it told rightly whether a magnet has a net moment or is an antiferromagnet in 82 of 96, made strong magnets' net moments 14% too large on average, and gave moments to 13 of 22 that have no magnetic order. Its competing phases and elements may have used one too. Put on one zero, their energies agreed within 0.13 meV per atom in nine of ten, but about one magnetic run in fifty ended in another state."}, "notes": ["The moments are spins alone, and a site's is that within a sphere whose radius is about 0.4 of its atom's shortest bond.", "A label such as Fe1 counts that element's sites, in the structure's order.", "Moments that are too large can reverse the polarisation's sign, as they do in iron.", "r²SCAN puts the magnetic metals Cr, Fe and Co too low in energy beside many of their compounds, so one that has been made can seem unstable, most of all where that element is among its competing phases.", "In our tests r²SCAN made most magnetic metals' net moments too large, a few by over half. A weak moment can be several times too large, and even a large one may not be real."], "caution": "Some of these results are doubtful; see the notes after them.", "structure": {"cell": {"a": 5.793, "b": 8.069, "c": 8.069}, "sites": [["Fe", "2a", 0, 0, 0], ["Fe", "2b", 0.5, 0, 0], ["Fe", "4e", 0.25, 0.25, 0], ["Fe", "4f", 0.25, 0.25, 0.5], ["Fe", "8n", 0, 0.247, 0.2508], ["Fe", "8o", 0.2568, 0, 0.2483], ["Co", "2c", 0.5, 0, 0.5], ["Ge", "2d", 0, 0, 0.5]], "relaxed_in": "r²SCAN", "starting_structure": "a calculated one from the Alexandria database"}, "values": {"magnetic_order": "ferromagnetic", "kind_of_order_is_decided_in_this_method": true, "net_moment_μB_per_formula_unit": 38.61, "magnetisation_T": 2.39, "site_moments_μB": {"Fe1": 2.82, "Fe2": 2.7, "Fe3": 2.8, "Fe4": 2.72, "Fe5": 2.76, "Fe6": 2.77, "Co": 1.99, "Ge": -0.09}, "spin_polarisation_at_fermi_level_percent": -39, "list_of_orders": [{"order": "parallel spins", "energy_meV_per_magnetic_atom": 0}, {"order": "Co opposed to Fe (spins opposed in none of the Fe2–Fe6 pairs at 2.45 Å, all of the Co–Fe6 pairs at 2.47 Å, none of the Fe4–Fe5 pairs at 2.48 Å, none of the Fe1–Fe3 pairs at 2.48 Å and none of the Fe2–Fe3 pairs at 2.48 Å) (1.6 μB on Co)", "energy_meV_per_magnetic_atom": 98}, {"order": "spins opposed in none of the Fe2–Fe6 pairs at 2.45 Å, none of the Co–Fe6 pairs at 2.47 Å, none of the Fe4–Fe5 pairs at 2.48 Å, all of the Fe1–Fe3 pairs at 2.48 Å and none of the Fe2–Fe3 pairs at 2.48 Å", "energy_meV_per_magnetic_atom": 100}, {"order": "spins opposed in all of the Fe2–Fe6 pairs at 2.45 Å, none of the Co–Fe6 pairs at 2.47 Å, none of the Fe4–Fe5 pairs at 2.48 Å, none of the Fe1–Fe3 pairs at 2.48 Å and all of the Fe2–Fe3 pairs at 2.48 Å", "energy_meV_per_magnetic_atom": 101}]}, "ground_state": {"method": "r²SCAN", "program": "dft", "energy_above_hull_meV_per_atom": 14}, "notes_on_the_results": {"notes": ["By their coarse meshes of k-points, the list's energies can be several meV off.", "The polarisation is averaged over about 0.1 eV, and is negative since it favours the minority spin.", "This is the lowest state found from 43 collinear starts. The list's distances and energies, per Fe or Co atom, are from rougher runs with fewer k-points, on the structure relaxed from parallel spins. The list leaves out further states, from +109 up."]}}